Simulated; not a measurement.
{"formula": "TiCoAl2", "space_group": "Cmcm", "property": "orbital make-up of the electronic states", "method": {"name": "r²SCAN, with Löwdin's projections of the states", "program": "our DFT code", "known_error": "In our tests on 61 crystals, our DFT code and VASP agreed within 0.05 eV on a centre and 1 point on a share nine times in ten, but another choice of orbitals often changes a share by 10 to 60% of itself, and typically moves a centre by 0.1 eV, or by 0.3 for an early metal's d and 0.7 for a metal's p."}, "notes": ["Our DFT code projects the states on free atoms' orbitals, made orthogonal by Löwdin's method, and our own script averages over energy, so counts and shares are approximate.", "A shell's centre is the mean energy of the middle 80% of its filled states, over all its element's atoms, and its marks are the means around their 10% and 90% points. Its count includes its share of the bonds, so a formally empty shell has one too.", "Energies are from the Fermi level, and states are counted down to −12 eV, or −17 for Ti 3d and Al 3p. A shell may have gaps between its marks, so its centre is a mean and needn't be a level. Weight in a distant band can pull a mark far out, and the centre too.", "Densities of states are of both spins, and are converged to about 5%, except beside narrow peaks and in dips. Those at the Fermi level are averaged over about 0.1 eV, so beside a steep edge they take in its tail.", "The rest of the states lies in shells that aren't named, such as most elements' outer s, or in no orbital, as between the atoms. Most metals' empty p shells aren't projected on, so their neighbours' counts and shares take in part of that weight.", "The remaining notes are on the crystal's structure and ground state.", "r²SCAN puts the magnetic metals Cr, Fe and Co too low in energy beside many of their compounds, so one that has been made can seem unstable, most of all where that element is among its competing phases."], "caution": "The crystal's structure or ground state is in some doubt; see the notes after the results.", "structure": {"cell": {"a": 3.976, "b": 9.02, "c": 6.36}, "sites": [["Ti", "4c", 0, 0.0664, 0.25], ["Co", "4c", 0, 0.8056, 0.25], ["Al", "8f", 0, 0.3546, 0.0463]], "relaxed_in": "r²SCAN", "starting_structure": "a calculated one from the Alexandria database"}, "values": {"filled_shells": {"Ti 3d": {"electrons_per_atom": 2.9, "centre_eV": -1.73, "lower_mark_eV": -4.4, "upper_mark_eV": -0.3}, "Co 3d": {"electrons_per_atom": 8.1, "centre_eV": -1.75, "lower_mark_eV": -3.2, "upper_mark_eV": -0.7}, "Al 3p": {"electrons_per_atom": 2.4, "centre_eV": -3.32, "lower_mark_eV": -7.0, "upper_mark_eV": -0.7}}, "states_at_the_fermi_level_per_eV_per_atom": 0.53, "mean_states_per_eV_per_atom_in_ranges_from_the_fermi_level": {"−1.5 to 0 eV": 0.99, "−0.3 to 0 eV": 0.59, "0 to 0.3 eV": 0.44, "0 to 1.5 eV": 0.72}, "shares_at_the_fermi_level_percent": {"Ti 3d": 43, "Co 3d": 32, "Al 3p": 18, "the rest": 7}, "states_at_the_fermi_level_per_eV_per_atom_of_its_element": {"Ti 3d": 0.91, "Co 3d": 0.68, "Al 3p": 0.19}}, "ground_state": {"method": "r²SCAN", "program": "our DFT code", "energy_above_hull_meV_per_atom": 103, "magnetic_order": "none"}, "notes_on_the_results": {"notes": ["Within 1.5 eV of the Fermi level the density of states, per eV and atom and averaged over about 0.1 eV, is highest (1.41) at the lower end of that range. Within 1.5 eV of the Fermi level it is lowest (0.34) at +0.35 eV.", "The remaining notes are on the crystal's structure and ground state.", "Another structure of this formula, one from Alexandria in space group P4/mmm, lies 52 meV per atom below the crystal."]}, "run_times": {"this_property": ["Our DFT code, r²SCAN single point with density of states (8 atoms, 600 k-points, 3,564-point k-mesh for the density of states): 32 s on 16 vCPUs (Intel Xeon)."]}}